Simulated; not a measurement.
{"series": "Capture at the (0/-1) level of v_O in β-Ga₂O₃, alone and with a neighbouring defect", "what_changes": "the neighbour", "about": "These values are gathered from the members' own records, and the series may have further members that aren't given here. A pair of members is compared in the methods that have both. The methods disagree on it if two put it in opposite orders, each by more than any stated margin, and it's otherwise too close to tell if one is within that margin. Signs are counted likewise. A percentage is null where the mean size is within the margin. Agreement between methods doesn't show that they're right.", "quantities": [{"quantity": "the level above the valence band, in eV", "methods_and_checks": ["DFT, in supercells of 120 to 224 sites, with the screened hybrid HSE06, r²SCAN with 1/ε∞ of exact exchange (DD-r²SCAN), the middle-range hybrid HISS and plain r²SCAN. Each has its own band edges and its own curves, along the line between the two charges' minima. A small v is a vacancy. HSE06's levels passed their lab check, missing 55 measured ones, mostly in Si, Ge and GaN, by 0.13 eV on average (10% of the gap), while HISS's and r²SCAN's failed it. HSE06's differences within a host missed by 0.14 eV, nearly their own mean size, its only three in oxides were about 0.4 eV too shallow, and no gate oxide or silicon nitride was checked."], "members": [{"member": "v_Ga–v_O", "note": "It lies on site 1 of Ga's 2 kinds (4 O at a mean 1.84 Å in the crystal) and site 1 of O's 3 kinds (3 Ga at a mean 1.91 Å in the crystal). Its own record has further notes.", "HSE06": 1.91, "DD-r²SCAN": 2.75, "HISS": 2.57, "r²SCAN": 1.07}, {"member": "C_O–v_O", "note": "It lies on site 1 of O's 3 kinds (3 Ga at a mean 1.91 Å in the crystal) and site 2 of O's 3 kinds (4 Ga at a mean 2.01 Å in the crystal). -1 is never the stable charge. Its own record has further notes.", "HSE06": 3.88, "DD-r²SCAN": 4.57, "HISS": 4.58, "r²SCAN": 2.89}], "agreement": {"margin": 0.03, "all methods": {"on_each_member's_sign": {"agree": 2, "disagree": 0}, "on_each_pair's_order": {"agree": 1, "disagree": 0}}, "DD-r²SCAN against HSE06": {"on_each_member's_sign": {"agree": 2, "disagree": 0}, "on_each_pair's_order": {"agree": 1, "disagree": 0}, "mean_difference": 0.765, "mean_absolute_difference_as_percent_of_the_mean_size": 26.4, "mean_absolute_difference_in_changes_between_members_as_percent_of_their_mean_size": 7.6}, "HISS against HSE06": {"on_each_member's_sign": {"agree": 2, "disagree": 0}, "on_each_pair's_order": {"agree": 1, "disagree": 0}, "mean_difference": 0.68, "mean_absolute_difference_as_percent_of_the_mean_size": 23.5, "mean_absolute_difference_in_changes_between_members_as_percent_of_their_mean_size": 2.0}, "r²SCAN against HSE06": {"on_each_member's_sign": {"agree": 2, "disagree": 0}, "on_each_pair's_order": {"agree": 1, "disagree": 0}, "mean_difference": -0.915, "mean_absolute_difference_as_percent_of_the_mean_size": 31.6, "mean_absolute_difference_in_changes_between_members_as_percent_of_their_mean_size": 7.6}}}, {"quantity": "the mean of the two charges' relaxation energies, in eV", "methods_and_checks": ["DFT, in supercells of 120 to 224 sites, with the screened hybrid HSE06, r²SCAN with 1/ε∞ of exact exchange (DD-r²SCAN), the middle-range hybrid HISS and plain r²SCAN. Each has its own band edges and its own curves, along the line between the two charges' minima. A small v is a vacancy. These missed their lab check: 20 in HSE06, mostly in GaN, were too large by 0.17 eV on average (53% of their mean), as an offset and not a factor, though changes within a host were good to 28%."], "members": [{"member": "v_Ga–v_O", "note": "It lies on site 1 of Ga's 2 kinds (4 O at a mean 1.84 Å in the crystal) and site 1 of O's 3 kinds (3 Ga at a mean 1.91 Å in the crystal). Its own record has further notes.", "HSE06": 1.3, "DD-r²SCAN": 1.42, "HISS": 1.47, "r²SCAN": 1.02}, {"member": "C_O–v_O", "note": "It lies on site 1 of O's 3 kinds (3 Ga at a mean 1.91 Å in the crystal) and site 2 of O's 3 kinds (4 Ga at a mean 2.01 Å in the crystal). -1 is never the stable charge. Its own record has further notes. HSE06's, DD-r²SCAN's, HISS's and r²SCAN's rest on an extended curve."}]}, {"quantity": "the classical barrier to capturing an electron, in eV, where the level is in the gap and the curves give one under 2.5", "methods_and_checks": ["DFT, in supercells of 120 to 224 sites, with the screened hybrid HSE06, r²SCAN with 1/ε∞ of exact exchange (DD-r²SCAN), the middle-range hybrid HISS and plain r²SCAN. Each has its own band edges and its own curves, along the line between the two charges' minima. A small v is a vacancy. These missed their lab check: half of 16 in HSE06 were 0.12 to 2.3 eV where the measured activation energy is under 0.09, so a high one doesn't show that the real capture is slow."], "members": [{"member": "v_Ga–v_O", "note": "It lies on site 1 of Ga's 2 kinds (4 O at a mean 1.84 Å in the crystal) and site 1 of O's 3 kinds (3 Ga at a mean 1.91 Å in the crystal). Its own record has further notes."}, {"member": "C_O–v_O", "note": "It lies on site 1 of O's 3 kinds (3 Ga at a mean 1.91 Å in the crystal) and site 2 of O's 3 kinds (4 Ga at a mean 2.01 Å in the crystal). -1 is never the stable charge. Its own record has further notes. DD-r²SCAN's and r²SCAN's rest on an extended curve."}]}, {"quantity": "the classical barrier to capturing a hole, in eV, where the level is in the gap and the curves give one under 2.5", "methods_and_checks": ["DFT, in supercells of 120 to 224 sites, with the screened hybrid HSE06, r²SCAN with 1/ε∞ of exact exchange (DD-r²SCAN), the middle-range hybrid HISS and plain r²SCAN. Each has its own band edges and its own curves, along the line between the two charges' minima. A small v is a vacancy. These missed their lab check: half of 16 in HSE06 were 0.12 to 2.3 eV where the measured activation energy is under 0.09, so a high one doesn't show that the real capture is slow."], "members": [{"member": "v_Ga–v_O", "note": "It lies on site 1 of Ga's 2 kinds (4 O at a mean 1.84 Å in the crystal) and site 1 of O's 3 kinds (3 Ga at a mean 1.91 Å in the crystal). Its own record has further notes. HSE06's, DD-r²SCAN's, HISS's and r²SCAN's rest on an extended curve.", "r²SCAN": 0.02}, {"member": "C_O–v_O", "note": "It lies on site 1 of O's 3 kinds (3 Ga at a mean 1.91 Å in the crystal) and site 2 of O's 3 kinds (4 Ga at a mean 2.01 Å in the crystal). -1 is never the stable charge. Its own record has further notes."}]}]}